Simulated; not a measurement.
{"formula": "BaBiInBr6", "space_group": "P-31c", "property": "relaxed structure and formation energy", "method": {"name": "r²SCAN+rVV10", "program": "dft"}, "notes": ["A learned potential took the relaxation's first steps, and DFT finished it. No distortion of lower symmetry was looked for, except any that an order of spins or orbitals brings, so the crystal may be unstable against one.", "The values with spin–orbit coupling rest on a further run, with no atom moved. All the others leave it out. In our tests on four compounds of Pb, formation energies lay 0.12 eV per atom below measured enthalpies on average without the coupling, and 0.03 below with it.", "The hull is built from a list of measured and predicted phases of these elements, in the same method. Most of those were relaxed by a learned potential and then loosely by DFT, which in a few left the potential's cell as it was.", "Without spin–orbit coupling, which lowers free atoms of Tl, Pb, Bi and Po, the cohesive energy is too high.", "Through its 6 Br, Ba shares edges with 3 Bi, and corners with 6 In. Through its 6 Br, Bi shares edges with 3 Ba, and corners with 6 In. Through its 6 Br, In shares corners with 6 Ba and 6 Bi.", "The formation energy is relative to bcc Ba, rhombohedral Bi, fcc In and solid Br₂.", "Our list of phases has no other structure of this formula, so none was compared.", "Without spin–orbit coupling, the gap in r²SCAN+rVV10 of a compound of Pb, Bi or Po can be far wider than the real one, as it is in PbTe and Bi₂Te₃.", "With spin–orbit coupling a gap in r²SCAN+rVV10 is usually too narrow, so it needn't be nearer the real one than the gap without."], "structure": {"cell": {"a": 7.896, "c": 13}, "sites": [["Ba", "2c", "1/3", "2/3", 0.25], ["Bi", "2d", "2/3", "1/3", 0.25], ["In", "2b", 0, 0, 0], ["Br", "12i", 0.0339, 0.3707, 0.6233]], "relaxed_in": "r²SCAN+rVV10", "before_relaxation": {"source": "a calculated one from the Alexandria database", "space_group": "P-31c", "cell": {"a": 7.988, "c": 13.814}, "sites": [["Ba", "2c", "1/3", "2/3", 0.25], ["Bi", "2d", "2/3", "1/3", 0.25], ["In", "2b", 0, 0, 0], ["Br", "12i", 0.0346, 0.3719, 0.629]]}}, "values": {"formation_energy_eV_per_atom": -1.314, "energy_above_hull_meV_per_atom": 106, "cohesive_energy_eV_per_atom": 3.13, "band_gap_eV": 2.48, "gap_is_direct": true, "least_direct_gap_eV": 2.48, "density_g_per_cm3": 4.45, "volume_Å3_per_atom": 39.0, "magnetic_order": "none", "formation_energy_with_spin_orbit_eV_per_atom": -1.27, "band_gap_with_spin_orbit_eV": 1.44, "least_direct_gap_with_spin_orbit_eV": 1.44, "dimensions_of_bonding": 3, "is_polar": false, "nearest_neighbours_Å": {"Bi–Br": 2.87, "Ba–Br": 3.22, "In–Br": 3.23}, "neighbours": {"Ba": "6 Br at 3.22 Å [BaBr₆ octahedron, angles 77 to 96°]", "Bi": "6 Br at 2.87 Å [BiBr₆ octahedron]", "In": "6 Br at 3.23 Å [InBr₆ octahedron, angles 83 to 97°]", "Br": "1 Bi at 2.87 Å, 1 Ba at 3.22 Å and 1 In at 3.23 Å"}, "lowest_mixture_of_other_formulas": [{"formula": "InBr3", "space_group": "C2/m", "share_of_atoms": 0.444, "formation_energy_eV_per_atom": -1.007, "structure_is_from": "the Materials Project"}, {"formula": "BaBr2", "space_group": "Pnma", "share_of_atoms": 0.333, "formation_energy_eV_per_atom": -2.556, "structure_is_from": "the Materials Project"}, {"formula": "BiBr3", "space_group": "C2/m", "share_of_atoms": 0.148, "formation_energy_eV_per_atom": -0.814, "structure_is_from": "the Materials Project"}, {"formula": "Bi", "share_of_atoms": 0.074}], "energy_above_that_mixture_meV_per_atom": 106}, "notes_on_the_results": {"notes": ["No moments survive from a start with parallel spins.", "The band gap is direct, at Γ."], "on_the_method": {"known_error": "On compounds with a large volume per atom in our tests, it missed measured formation enthalpies by 0.06 eV per atom and volumes by 1.7% on average. Its competing phases and elements may have used any of our builds. Put on one zero, their energies agreed within 0.13 meV per atom in nine of ten, but about one magnetic run in fifty ended in another state."}}, "run_times": {"relaxation_and_ground_state": ["The learned potential PET-MAD, first guess at the structure, which DFT may not use (18 atoms): 20 s on 4 vCPUs (Intel Xeon).", "r²SCAN+rVV10 single point, 2 runs (18 atoms): 13 s (12 k-points) and 37 s (18 k-points, spin-polarised) on 4 vCPUs (Intel Xeon).", "r²SCAN+rVV10 relaxation, 2 runs (18 atoms): 15 s (75 k-points, 2 steps) and 17 s (18 k-points, 6 steps) on 16 vCPUs (Intel Xeon).", "r²SCAN+rVV10 single point with band energies (18 atoms, 18 k-points, bands at 32 k-points): 21 s on 16 vCPUs (Intel Xeon).", "r²SCAN+rVV10 single point with band energies (18 atoms, 18 k-points, bands at 3 k-points): 15 s on 4 vCPUs (Intel Xeon).", "r²SCAN+rVV10+SOC single point with band energies, 2 runs (18 atoms, 12 k-points): 22 s (bands at 8 k-points) and 31 s (with a search for the band edges over many further k-points) on 16 vCPUs (Intel Xeon).", "Together these used 34 vCPU-minutes."]}}